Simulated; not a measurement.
{"formula": "KNa2SbCl6", "space_group": "R3", "property": "spin–orbit splittings at the band edges", "method": {"name": "r²SCAN with spin–orbit coupling", "program": "dft", "known_error": "In our tests on 11 semiconductors with no atom heavier than tellurium, r²SCAN's split-off energies were typically 5% under the measured ones (in Carrier and Wei, arXiv:cond-mat/0403409), while its gaps are usually too narrow, and its spin splittings have had only one test against measurement (Sakano et al., arXiv:1205.3005)."}, "notes": ["The bands, and so the gap, were made self-consistent with spin–orbit coupling, with no atom moved.", "Coordinates of k are in the reciprocal axes of the conventional cell.", "The remaining notes are on the crystal's structure and ground state.", "The gap of a halide in r²SCAN+rVV10 is typically 25 to 35% too narrow, by our tests.", "With spin–orbit coupling a gap in r²SCAN+rVV10 is usually too narrow, so it needn't be nearer the real one than the gap without."], "values": {"r²SCAN_gap_without_the_coupling_eV": 3.93, "r²SCAN_gap_with_the_coupling_eV": 3.73, "valence_top_at": "near k = (0.33, 0, 0.08)", "conduction_bottom_at": "near k = (0, 0.06, 1.44)", "valence_spin_splitting_meV": 9, "conduction_spin_splitting_meV": 22, "conduction_spin_splitting_coefficient_α_eV_Å": 0.2}, "structure": {"cell": {"a": 7.123, "c": 18.829}, "sites": [["K", "3a", 0, 0, 0], ["Na", "3a", 0, 0, 0.2002], ["Na", "3a", 0, 0, 0.7184], ["Sb", "3a", 0, 0, 0.5194], ["Cl", "9b", 0.0111, 0.3461, 0.7829], ["Cl", "9b", 0.079, 0.7141, 0.2748]], "relaxed_in": "r²SCAN+rVV10", "starting_structure": "a calculated one from the Alexandria database"}, "ground_state": {"method": "r²SCAN+rVV10", "program": "dft", "energy_above_hull_meV_per_atom": 35, "magnetic_order": "none"}, "notes_on_the_results": {"notes": ["Without the coupling, the conduction edge at the zone-boundary point k = (0, 0, 1.5) has three levels within 404 meV. With it, the second pair of levels there lies 553 meV higher than the first, and the third 783 meV higher. The closest fit to one threefold level has a split-off energy of 563 meV. That doesn't count as a value, since levels so far apart may be unrelated, and fit by chance.", "Without the coupling, the valence edge isn't a threefold level that lies clear of the other bands, so it gets no split-off energy.", "Spins at the valence edge: the band's two branches lie 8.6 meV apart. The edge is a valley away from the k-points at which time reversal makes them meet, so it has no linear coefficient.", "Spins at the conduction edge: the band's two branches lie 22 meV apart. The edge lies 0.060 Å⁻¹ from the zone-boundary point k = (0, 0, 1.5), where time reversal makes them meet, and 5.4 meV lower than the band there. Near that point they part by 2αk, with a linear coefficient α of 0.20 eV Å across [0 0 1] and 0.08 along it. The spins mix Rashba's pattern with a radial one. Their component along any one axis makes up at most 49% of their squared length, with each direction of k weighted by its splitting squared. Rashba's pattern makes up 24% of the spins' squared length, with the same weights."]}, "run_times": {"this_property": ["r²SCAN single point, 2 runs (10 atoms): 7 s (50 k-points) and 19 s (162 k-points) on 4 vCPUs (Intel Xeon).", "r²SCAN single point with band energies, 2 runs (10 atoms, 50 k-points): 14 s (bands at 18 k-points) and 19 s (bands at 41 k-points) on 4 vCPUs (Intel Xeon).", "r²SCAN+SOC single point with band energies (10 atoms, 50 k-points, with a search for the band edges over many further k-points): 18 s on 16 vCPUs (AMD EPYC).", "Together these used 8.7 vCPU-minutes."]}}